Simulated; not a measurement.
{"material": "amorphous Ta₀.₇La₀.₃O₁.₆N₀.₄ on GaN", "family": "amorphous insulators on GaN and silicon carbide", "design": {"channel": "GaN", "host": "Ta", "guest": "La", "share": 0.3, "nitrogen": 0.2}, "what": "one periodic stack of amorphous Ta₀.₇La₀.₃O₁.₆N₀.₄ and GaN(0001), with two interfaces", "formula": "Ga120La10Ta23H18N135O59", "method": "Quenched from the melt with the learned potential PET-MAD, and partly relaxed in r²SCAN with the channel's inner planes held. The barriers use this stack's line-up, HSE06 edges for the channel, and dielectric-dependent PBE0 edges for the vibrating glass. The channel is two mirrored halves, whose backs are capped with hydrogen and face each other across a gap.", "check_against_measurements": {"summary": "Barriers for holes were compared with 18 photoemission values from three groups, mostly of simple oxides on GaN. A change of insulator within one group's values was 0.63 eV off, against 1.03 eV for predicting no change, but among the metal oxides alone it was hardly better than predicting no change. Barriers for electrons failed the same check (1.6 eV off, no better than no change), and oxynitrides, the interface's own dipole and the other properties are unchecked.", "properties": {"barrier for holes": {"bar": "missed, with an error in a change of 0.63 eV, where 0.5 was allowed and predicting no change gives 1.03", "least_change_taken_as_resolved": "0.65 eV"}}, "failed": {"barrier for electrons": "an error in a change of 1.63 eV, against a bar of 0.50 and 1.60 for predicting no change"}}, "known_limit": "Against 12 measured cases on GaN and SiC, ten of this method's conduction edges were within about 0.8 eV, as often high as low. MgO's was about 3 eV too low, and that of an oxide of Al and Ti 1.5 eV too high. So a change in the barrier for electrons between insulators was no better than predicting none.", "caveats": ["By our own rule, a cell is partly crystallised if its cations' strongest Bragg peak is over half a perfect crystal's. Glassy ones have 0.15 to 0.4 of it, and some lie between.", "The hybrid's gaps of these glasses can miss those of real films by about 2 eV either way. Silica's is 9.9 eV against a measured 8.9 (Afanas'ev and Stesmans, 2000), and MgO's barriers on GaN are 2.3 eV for holes and 0.1 for electrons, against a measured 1.2 and 2.8 (Supardan and colleagues, 2019)."], "against_photoemission": "This very pair wasn't compared. In the check's Ta₂O₅ on GaN, the insulator's conduction edge over the channel's valence edge is 0.78 eV above one group's measured value, and the barrier for holes is 0.44 eV above one group's measured value. Nitrogen moves the valence edge, and this design may miss by another amount.", "quench_ps": 13.8, "partly_crystallised": false, "strongest_bragg_peak_of_the_cations": 0.232, "barriers_ev": {"electrons": 0.961, "holes": 0.13}, "r2scan_gap_at_one_k_point_ev": 1.923, "largest_force_left_ev_angstrom": 0.097, "structure_from_learned_potential": {"lattice_angstrom": [[9.567, 5.524, 0.0], [-9.567, 5.524, 0.0], [0.0, 0.0, 45.182]], "sites_fractional": [["Ga", 0.0016, 0.5048, 0.6215], ["Ga", 0.1708, 0.8435, 0.6259], ["Ga", 0.0028, 0.0034, 0.6244], ["Ga", 0.1612, 0.3322, 0.6191], ["Ga", 0.3365, 0.6703, 0.6127], ["Ga", 0.3377, 0.172, 0.6217], ["Ga", 0.4997, 0.5014, 0.6192], ["Ga", 0.6634, 0.8319, 0.6221], ["Ga", 0.4989, 0.0052, 0.6205], ["Ga", 0.6716, 0.3355, 0.6179], ["Ga", 0.831, 0.6649, 0.6235], ["Ga", 0.8316, 0.1641, 0.621], ["N", 0.1693, 0.6744, 0.6085], ["N", 0.3312, 0.0024, 0.607], ["N", 0.1675, 0.1671, 0.6072], ["N", 0.3306, 0.5001, 0.6054], ["N", 0.5008, 0.8387, 0.6055], ["N", 0.5021, 0.3362, 0.6061], ["N", 0.6682, 0.6678, 0.6073], ["N", 0.8355, 0.9963, 0.6073], ["N", 0.6679, 0.1664, 0.6053], ["N", 0.8378, 0.5062, 0.6062], ["N", 0.9998, 0.8335, 0.6102], ["N", 0.9961, 0.3361, 0.6069], ["Ga", 0.1649, 0.6683, 0.5634], ["Ga", 0.3326, 0.9998, 0.564], ["Ga", 0.1664, 0.1653, 0.5639], ["Ga", 0.333, 0.4984, 0.562], ["Ga", 0.5026, 0.8363, 0.5623], ["Ga", 0.4997, 0.3328, 0.5631], ["Ga", 0.668, 0.6674, 0.5639], ["Ga", 0.8345, 0.9993, 0.5642], ["Ga", 0.6671, 0.1663, 0.5629], ["Ga", 0.834, 0.5016, 0.5633], ["Ga", 0.9999, 0.8336, 0.5653], ["Ga", 0.9985, 0.3334, 0.5635], ["N", 0.0, 0.5, 0.5493], ["N", 0.1667, 0.8333, 0.5493], ["N", 0.0, 0.0, 0.5493], ["N", 0.1667, 0.3333, 0.5493], ["N", 0.3333, 0.6667, 0.5493], ["N", 0.3333, 0.1667, 0.5493], ["N", 0.5, 0.5, 0.5493], ["N", 0.6667, 0.8333, 0.5493], ["N", 0.5, 0.0, 0.5493], ["N", 0.6667, 0.3333, 0.5493], ["N", 0.8333, 0.6667, 0.5493], ["N", 0.8333, 0.1667, 0.5493], ["Ga", 0.0, 0.5, 0.506], ["Ga", 0.1667, 0.8333, 0.506], ["Ga", 0.0, 0.0, 0.506], ["Ga", 0.1667, 0.3333, 0.506], ["Ga", 0.3333, 0.6667, 0.506], ["Ga", 0.3333, 0.1667, 0.506], ["Ga", 0.5, 0.5, 0.506], ["Ga", 0.6667, 0.8333, 0.506], ["Ga", 0.5, 0.0, 0.506], ["Ga", 0.6667, 0.3333, 0.506], ["Ga", 0.8333, 0.6667, 0.506], ["Ga", 0.8333, 0.1667, 0.506], ["N", 0.1667, 0.6667, 0.4919], ["N", 0.3333, 1.0, 0.4919], ["N", 0.1667, 0.1667, 0.4919], ["N", 0.3333, 0.5, 0.4919], ["N", 0.5, 0.8333, 0.4919], ["N", 0.5, 0.3333, 0.4919], ["N", 0.6667, 0.6667, 0.4919], ["N", 0.8333, 1.0, 0.4919], ["N", 0.6667, 0.1667, 0.4919], ["N", 0.8333, 0.5, 0.4919], ["N", 0.0, 0.8333, 0.4919], ["N", 1.0, 0.3333, 0.4919], ["Ga", 0.1667, 0.6667, 0.4485], ["Ga", 0.3333, 1.0, 0.4485], ["Ga", 0.1667, 0.1667, 0.4485], ["Ga", 0.3333, 0.5, 0.4485], ["Ga", 0.5, 0.8333, 0.4485], ["Ga", 0.5, 0.3333, 0.4485], ["Ga", 0.6667, 0.6667, 0.4485], ["Ga", 0.8333, 1.0, 0.4485], ["Ga", 0.6667, 0.1667, 0.4485], ["Ga", 0.8333, 0.5, 0.4485], ["Ga", 0.0, 0.8333, 0.4485], ["Ga", 1.0, 0.3333, 0.4485], ["N", 0.0, 0.5, 0.4344], ["N", 0.1667, 0.8333, 0.4344], ["N", 0.0, 0.0, 0.4344], ["N", 0.1667, 0.3333, 0.4344], ["N", 0.3333, 0.6667, 0.4344], ["N", 0.3333, 0.1667, 0.4344], ["N", 0.5, 0.5, 0.4344], ["N", 0.6667, 0.8333, 0.4344], ["N", 0.5, 0.0, 0.4344], ["N", 0.6667, 0.3333, 0.4344], ["N", 0.8333, 0.6667, 0.4344], ["N", 0.8333, 0.1667, 0.4344], ["Ga", 0.0, 0.5, 0.3911], ["Ga", 0.1667, 0.8333, 0.3911], ["Ga", 0.0, 0.0, 0.3911], ["Ga", 0.1667, 0.3333, 0.3911], ["Ga", 0.3333, 0.6667, 0.3911], ["Ga", 0.3333, 0.1667, 0.3911], ["Ga", 0.5, 0.5, 0.3911], ["Ga", 0.6667, 0.8333, 0.3911], ["Ga", 0.5, 0.0, 0.3911], ["Ga", 0.6667, 0.3333, 0.3911], ["Ga", 0.8333, 0.6667, 0.3911], ["Ga", 0.8333, 0.1667, 0.3911], ["N", 0.1667, 0.6667, 0.3769], ["N", 0.3333, 1.0, 0.3769], ["N", 0.1667, 0.1667, 0.3769], ["N", 0.3333, 0.5, 0.3769], ["N", 0.5, 0.8333, 0.3769], ["N", 0.5, 0.3333, 0.3769], ["N", 0.6667, 0.6667, 0.3769], ["N", 0.8333, 1.0, 0.3769], ["N", 0.6667, 0.1667, 0.3769], ["N", 0.8333, 0.5, 0.3769], ["N", 0.0, 0.8333, 0.3769], ["N", 1.0, 0.3333, 0.3769], ["H", 0.3333, 1.0, 0.3543], ["H", 0.1667, 0.1667, 0.3543], ["H", 0.3333, 0.5, 0.3543], ["H", 0.5, 0.8333, 0.3543], ["H", 0.6667, 0.6667, 0.3543], ["H", 0.6667, 0.1667, 0.3543], ["H", 0.8333, 0.5, 0.3543], ["H", 0.0, 0.8333, 0.3543], ["H", 1.0, 0.3333, 0.3543], ["Ga", 0.0018, 0.5, 0.0002], ["Ga", 0.1721, 0.8367, 0.002], ["Ga", 0.0073, 0.0004, 0.0008], ["Ga", 0.1684, 0.3301, 0.9992], ["Ga", 0.3361, 0.6663, 0.0007], ["Ga", 0.3374, 0.1671, 0.999], ["Ga", 0.5061, 0.5001, 0.0016], ["Ga", 0.6674, 0.8319, 0.9997], ["Ga", 0.5048, 0.0013, 0.0009], ["Ga", 0.6715, 0.3353, 0.9999], ["Ga", 0.8392, 0.6696, 0.0019], ["Ga", 0.8357, 0.1666, 0.9994], ["N", 0.1687, 0.666, 0.0145], ["N", 0.3392, 0.0033, 0.0148], ["N", 0.1724, 0.1681, 0.0146], ["N", 0.3355, 0.4983, 0.0132], ["N", 0.5024, 0.832, 0.0149], ["N", 0.5034, 0.3316, 0.0146], ["N", 0.6713, 0.669, 0.0145], ["N", 0.837, 0.9997, 0.0131], ["N", 0.6716, 0.169, 0.0139], ["N", 0.8359, 0.5004, 0.0145], ["N", 0.0053, 0.8357, 0.0156], ["N", 0.0019, 0.3332, 0.0133], ["Ga", 0.1668, 0.6664, 0.0577], ["Ga", 0.3344, 0.0012, 0.0577], ["Ga", 0.168, 0.1672, 0.0575], ["Ga", 0.3332, 0.4995, 0.0572], ["Ga", 0.5004, 0.8331, 0.0577], ["Ga", 0.5002, 0.3323, 0.0575], ["Ga", 0.6673, 0.6674, 0.0577], ["Ga", 0.8338, 1.0, 0.057], ["Ga", 0.6675, 0.1673, 0.0574], ["Ga", 0.8335, 0.4996, 0.0577], ["Ga", 0.0008, 0.834, 0.0583], ["Ga", 0.0002, 0.3332, 0.0571], ["N", 0.0, 0.5, 0.0716], ["N", 0.1667, 0.8333, 0.0716], ["N", 0.0, 0.0, 0.0716], ["N", 0.1667, 0.3333, 0.0716], ["N", 0.3333, 0.6667, 0.0716], ["N", 0.3333, 0.1667, 0.0716], ["N", 0.5, 0.5, 0.0716], ["N", 0.6667, 0.8333, 0.0716], ["N", 0.5, 0.0, 0.0716], ["N", 0.6667, 0.3333, 0.0716], ["N", 0.8333, 0.6667, 0.0716], ["N", 0.8333, 0.1667, 0.0716], ["Ga", 0.0, 0.5, 0.115], ["Ga", 0.1667, 0.8333, 0.115], ["Ga", 0.0, 0.0, 0.115], ["Ga", 0.1667, 0.3333, 0.115], ["Ga", 0.3333, 0.6667, 0.115], ["Ga", 0.3333, 0.1667, 0.115], ["Ga", 0.5, 0.5, 0.115], ["Ga", 0.6667, 0.8333, 0.115], ["Ga", 0.5, 0.0, 0.115], ["Ga", 0.6667, 0.3333, 0.115], ["Ga", 0.8333, 0.6667, 0.115], ["Ga", 0.8333, 0.1667, 0.115], ["N", 0.1667, 0.6667, 0.1291], ["N", 0.3333, 1.0, 0.1291], ["N", 0.1667, 0.1667, 0.1291], ["N", 0.3333, 0.5, 0.1291], ["N", 0.5, 0.8333, 0.1291], ["N", 0.5, 0.3333, 0.1291], ["N", 0.6667, 0.6667, 0.1291], ["N", 0.8333, 1.0, 0.1291], ["N", 0.6667, 0.1667, 0.1291], ["N", 0.8333, 0.5, 0.1291], ["N", 0.0, 0.8333, 0.1291], ["N", 1.0, 0.3333, 0.1291], ["Ga", 0.1667, 0.6667, 0.1724], ["Ga", 0.3333, 1.0, 0.1724], ["Ga", 0.1667, 0.1667, 0.1724], ["Ga", 0.3333, 0.5, 0.1724], ["Ga", 0.5, 0.8333, 0.1724], ["Ga", 0.5, 0.3333, 0.1724], ["Ga", 0.6667, 0.6667, 0.1724], ["Ga", 0.8333, 1.0, 0.1724], ["Ga", 0.6667, 0.1667, 0.1724], ["Ga", 0.8333, 0.5, 0.1724], ["Ga", 0.0, 0.8333, 0.1724], ["Ga", 1.0, 0.3333, 0.1724], ["N", 0.0, 0.5, 0.1866], ["N", 0.1667, 0.8333, 0.1866], ["N", 0.0, 0.0, 0.1866], ["N", 0.1667, 0.3333, 0.1866], ["N", 0.3333, 0.6667, 0.1866], ["N", 0.3333, 0.1667, 0.1866], ["N", 0.5, 0.5, 0.1866], ["N", 0.6667, 0.8333, 0.1866], ["N", 0.5, 0.0, 0.1866], ["N", 0.6667, 0.3333, 0.1866], ["N", 0.8333, 0.6667, 0.1866], ["N", 0.8333, 0.1667, 0.1866], ["Ga", 0.0, 0.5, 0.2299], ["Ga", 0.1667, 0.8333, 0.2299], ["Ga", 0.0, 0.0, 0.2299], ["Ga", 0.1667, 0.3333, 0.2299], ["Ga", 0.3333, 0.6667, 0.2299], ["Ga", 0.3333, 0.1667, 0.2299], ["Ga", 0.5, 0.5, 0.2299], ["Ga", 0.6667, 0.8333, 0.2299], ["Ga", 0.5, 0.0, 0.2299], ["Ga", 0.6667, 0.3333, 0.2299], ["Ga", 0.8333, 0.6667, 0.2299], ["Ga", 0.8333, 0.1667, 0.2299], ["N", 0.1667, 0.6667, 0.2441], ["N", 0.3333, 1.0, 0.2441], ["N", 0.1667, 0.1667, 0.2441], ["N", 0.3333, 0.5, 0.2441], ["N", 0.5, 0.8333, 0.2441], ["N", 0.5, 0.3333, 0.2441], ["N", 0.6667, 0.6667, 0.2441], ["N", 0.8333, 1.0, 0.2441], ["N", 0.6667, 0.1667, 0.2441], ["N", 0.8333, 0.5, 0.2441], ["N", 0.0, 0.8333, 0.2441], ["N", 1.0, 0.3333, 0.2441], ["H", 0.3333, 1.0, 0.2667], ["H", 0.1667, 0.1667, 0.2667], ["H", 0.3333, 0.5, 0.2667], ["H", 0.5, 0.8333, 0.2667], ["H", 0.6667, 0.6667, 0.2667], ["H", 0.6667, 0.1667, 0.2667], ["H", 0.8333, 0.5, 0.2667], ["H", 0.0, 0.8333, 0.2667], ["H", 1.0, 0.3333, 0.2667], ["Ta", 0.2261, 0.7581, 0.8034], ["O", 0.1859, 0.8725, 0.6671], ["O", 0.967, 0.4694, 0.8635], ["N", 0.3613, 0.1817, 0.6641], ["O", 0.1739, 0.6758, 0.915], ["La", 0.9735, 0.2013, 0.7019], ["O", 0.7494, 0.8637, 0.7983], ["O", 0.9929, 0.5127, 0.9588], ["O", 0.8714, 0.5754, 0.9099], ["Ta", 0.315, 0.4119, 0.6858], ["O", 0.8424, 0.9894, 0.9197], ["O", 0.7328, 0.9412, 0.7147], ["O", 0.8433, 0.1821, 0.7495], ["O", 0.7178, 0.7761, 0.8775], ["Ta", 0.3287, 0.1965, 0.8196], ["O", 0.1441, 0.3089, 0.9586], ["O", 0.1533, 0.3286, 0.6595], ["O", 0.0442, 0.0194, 0.9601], ["O", 0.1081, 0.8495, 0.7866], ["O", 0.3473, 0.1258, 0.7818], ["N", 0.2494, 0.5993, 0.8139], ["O", 0.4241, 0.894, 0.7285], ["N", 0.6933, 0.3427, 0.6594], ["Ta", 0.8357, 0.4848, 0.6846], ["O", 0.4102, 0.3762, 0.8458], ["O", 0.6716, 0.3439, 0.9581], ["O", 0.8753, 0.6922, 0.9617], ["O", 0.237, 0.8284, 0.8417], ["Ta", 0.0448, 0.1827, 0.8236], ["La", 0.2001, 0.7172, 0.7026], ["Ta", 0.965, 0.6386, 0.7614], ["Ta", 0.5093, 0.3332, 0.939], ["O", 0.533, 0.4953, 0.9614], ["Ta", 0.5481, 0.3739, 0.8725], ["O", 0.3905, 0.9033, 0.7855], ["Ta", 0.0489, 0.4545, 0.8283], ["O", 0.3242, 0.9728, 0.9112], ["O", 0.4668, 0.4744, 0.7148], ["La", 0.3709, 0.3201, 0.7517], ["N", 0.8913, 0.0628, 0.8468], ["La", 0.4692, 0.9876, 0.8679], ["N", 0.8209, 0.121, 0.6614], ["La", 0.6469, 0.9543, 0.7613], ["O", 0.3735, 0.6003, 0.8722], ["O", 0.6827, 0.3891, 0.7146], ["La", 0.7152, 0.6966, 0.9231], ["O", 0.4645, 0.1859, 0.8475], ["La", 0.2521, 0.4982, 0.9157], ["N", 0.8475, 0.7256, 0.7704], ["Ta", 0.0164, 0.6762, 0.9383], ["Ta", 0.6444, 0.6488, 0.7831], ["O", 0.5738, 0.7037, 0.7527], ["N", 0.495, 0.447, 0.9058], ["O", 0.4699, 0.5046, 0.6591], ["O", 0.955, 0.2925, 0.8062], ["La", 0.8279, 0.3394, 0.9116], ["Ta", 0.5411, 0.1961, 0.6826], ["O", 0.5883, 0.9114, 0.8414], ["Ta", 0.3485, 0.5178, 0.8364], ["O", 0.8277, 0.1511, 0.9573], ["O", 0.8452, 0.447, 0.7665], ["La", 0.9749, 0.6938, 0.8629], ["Ta", 0.754, 0.2829, 0.7408], ["O", 0.0372, 0.8406, 0.9117], ["O", 0.1558, 0.6815, 0.7579], ["O", 0.6836, 0.1007, 0.9016], ["O", 0.7207, 0.5028, 0.8606], ["O", 0.3273, 0.6708, 0.9592], ["N", 0.3468, 0.1742, 0.9559], ["Ta", 0.6563, 0.9873, 0.6796], ["O", 0.5757, 0.4613, 0.7789], ["N", 0.6109, 0.8099, 0.6621], ["O", 0.0153, 0.6089, 0.81], ["N", 0.1845, 0.8493, 0.9598], ["O", 0.9058, 0.3758, 0.709], ["O", 0.9519, 0.6379, 0.7194], ["O", 0.0033, 0.072, 0.7845], ["O", 0.2012, 0.9411, 0.7255], ["Ta", 0.3741, 0.0079, 0.7493], ["O", 0.0062, 0.5409, 0.6623], ["Ta", 0.2048, 0.0607, 0.6891], ["O", 0.6619, 0.8276, 0.9583], ["N", 0.5137, 0.9799, 0.9597], ["Ta", 0.6663, 0.9854, 0.9339], ["O", 0.2752, 0.3209, 0.7997], ["O", 0.4906, 0.8424, 0.9115], ["N", 0.2052, 0.224, 0.7093], ["O", 0.2657, 0.5387, 0.6995], ["La", 0.6541, 0.6854, 0.6974], ["Ta", 0.7384, 0.8795, 0.8432], ["O", 0.8922, 0.8073, 0.8327], ["O", 0.4236, 0.1603, 0.72], ["N", 0.509, 0.0285, 0.6623], ["Ta", 0.1897, 0.0074, 0.932], ["O", 0.0209, 0.3023, 0.9095], ["O", 0.1474, 0.1347, 0.9104], ["N", 0.1493, 0.3639, 0.8464], ["O", 0.0435, 0.021, 0.6665], ["N", 0.1498, 0.0742, 0.8315], ["O", 0.5838, 0.1436, 0.7609], ["Ta", 0.9649, 0.8923, 0.7959], ["O", 0.5742, 0.2637, 0.9035], ["Ta", 0.0099, 0.1526, 0.9322], ["Ta", 0.3498, 0.8369, 0.9385], ["O", 0.5385, 0.6329, 0.8187], ["O", 0.8083, 0.6348, 0.666], ["O", 0.6536, 0.1399, 0.708]]}, "structure_after_r2scan": {"lattice_angstrom": [[9.567, 5.524, 0.0], [-9.567, 5.524, 0.0], [0.0, 0.0, 45.182]], "sites_fractional": [["Ga", 0.0001, 0.5036, 0.6217], ["Ga", 0.1701, 0.8425, 0.626], ["Ga", 0.0033, 0.003, 0.6243], ["Ga", 0.1609, 0.3318, 0.6191], ["Ga", 0.337, 0.6699, 0.6138], ["Ga", 0.337, 0.1708, 0.6216], ["Ga", 0.4983, 0.5006, 0.6196], ["Ga", 0.6633, 0.8313, 0.6219], ["Ga", 0.4984, 0.0047, 0.6205], ["Ga", 0.6707, 0.3343, 0.6182], ["Ga", 0.8298, 0.6638, 0.6235], ["Ga", 0.831, 0.1628, 0.6214], ["N", 0.1688, 0.673, 0.6088], ["N", 0.3304, 0.0013, 0.6068], ["N", 0.1673, 0.1668, 0.6072], ["N", 0.3301, 0.4997, 0.6053], ["N", 0.5006, 0.8383, 0.6054], ["N", 0.5016, 0.3359, 0.6061], ["N", 0.6669, 0.6664, 0.6072], ["N", 0.836, 0.996, 0.6073], ["N", 0.6679, 0.166, 0.6052], ["N", 0.8369, 0.5055, 0.6062], ["N", 0.9992, 0.8326, 0.6101], ["N", 0.9953, 0.3353, 0.6069], ["Ga", 0.1651, 0.6683, 0.5639], ["Ga", 0.3325, 0.9998, 0.5641], ["Ga", 0.1664, 0.1653, 0.564], ["Ga", 0.333, 0.4986, 0.5623], ["Ga", 0.5022, 0.8361, 0.5626], ["Ga", 0.4997, 0.3329, 0.5633], ["Ga", 0.6678, 0.6671, 0.564], ["Ga", 0.8346, 0.9994, 0.5643], ["Ga", 0.6672, 0.1663, 0.563], ["Ga", 0.8338, 0.5015, 0.5635], ["Ga", 0.9997, 0.8335, 0.5655], ["Ga", 0.9982, 0.3333, 0.5638], ["N", 0.0, 0.5, 0.5493], ["N", 0.1667, 0.8333, 0.5493], ["N", 0.0, 0.0, 0.5493], ["N", 0.1667, 0.3333, 0.5493], ["N", 0.3333, 0.6667, 0.5493], ["N", 0.3333, 0.1667, 0.5493], ["N", 0.5, 0.5, 0.5493], ["N", 0.6667, 0.8333, 0.5493], ["N", 0.5, 0.0, 0.5493], ["N", 0.6667, 0.3333, 0.5493], ["N", 0.8333, 0.6667, 0.5493], ["N", 0.8333, 0.1667, 0.5493], ["Ga", 0.0, 0.5, 0.506], ["Ga", 0.1667, 0.8333, 0.506], ["Ga", 0.0, 0.0, 0.506], ["Ga", 0.1667, 0.3333, 0.506], ["Ga", 0.3333, 0.6667, 0.506], ["Ga", 0.3333, 0.1667, 0.506], ["Ga", 0.5, 0.5, 0.506], ["Ga", 0.6667, 0.8333, 0.506], ["Ga", 0.5, 0.0, 0.506], ["Ga", 0.6667, 0.3333, 0.506], ["Ga", 0.8333, 0.6667, 0.506], ["Ga", 0.8333, 0.1667, 0.506], ["N", 0.1667, 0.6667, 0.4919], ["N", 0.3333, 1.0, 0.4919], ["N", 0.1667, 0.1667, 0.4919], ["N", 0.3333, 0.5, 0.4919], ["N", 0.5, 0.8333, 0.4919], ["N", 0.5, 0.3333, 0.4919], ["N", 0.6667, 0.6667, 0.4919], ["N", 0.8333, 1.0, 0.4919], ["N", 0.6667, 0.1667, 0.4919], ["N", 0.8333, 0.5, 0.4919], ["N", 0.0, 0.8333, 0.4919], ["N", 1.0, 0.3333, 0.4919], ["Ga", 0.1667, 0.6667, 0.4485], ["Ga", 0.3333, 1.0, 0.4485], ["Ga", 0.1667, 0.1667, 0.4485], ["Ga", 0.3333, 0.5, 0.4485], ["Ga", 0.5, 0.8333, 0.4485], ["Ga", 0.5, 0.3333, 0.4485], ["Ga", 0.6667, 0.6667, 0.4485], ["Ga", 0.8333, 1.0, 0.4485], ["Ga", 0.6667, 0.1667, 0.4485], ["Ga", 0.8333, 0.5, 0.4485], ["Ga", 0.0, 0.8333, 0.4485], ["Ga", 1.0, 0.3333, 0.4485], ["N", 0.0, 0.5, 0.4344], ["N", 0.1667, 0.8333, 0.4344], ["N", 0.0, 0.0, 0.4344], ["N", 0.1667, 0.3333, 0.4344], ["N", 0.3333, 0.6667, 0.4344], ["N", 0.3333, 0.1667, 0.4344], ["N", 0.5, 0.5, 0.4344], ["N", 0.6667, 0.8333, 0.4344], ["N", 0.5, 0.0, 0.4344], ["N", 0.6667, 0.3333, 0.4344], ["N", 0.8333, 0.6667, 0.4344], ["N", 0.8333, 0.1667, 0.4344], ["Ga", 0.0, 0.5, 0.3911], ["Ga", 0.1667, 0.8333, 0.3911], ["Ga", 0.0, 0.0, 0.3911], ["Ga", 0.1667, 0.3333, 0.3911], ["Ga", 0.3333, 0.6667, 0.3911], ["Ga", 0.3333, 0.1667, 0.3911], ["Ga", 0.5, 0.5, 0.3911], ["Ga", 0.6667, 0.8333, 0.3911], ["Ga", 0.5, 0.0, 0.3911], ["Ga", 0.6667, 0.3333, 0.3911], ["Ga", 0.8333, 0.6667, 0.3911], ["Ga", 0.8333, 0.1667, 0.3911], ["N", 0.1667, 0.6667, 0.3769], ["N", 0.3333, 1.0, 0.3769], ["N", 0.1667, 0.1667, 0.3769], ["N", 0.3333, 0.5, 0.3769], ["N", 0.5, 0.8333, 0.3769], ["N", 0.5, 0.3333, 0.3769], ["N", 0.6667, 0.6667, 0.3769], ["N", 0.8333, 1.0, 0.3769], ["N", 0.6667, 0.1667, 0.3769], ["N", 0.8333, 0.5, 0.3769], ["N", 0.0, 0.8333, 0.3769], ["N", 1.0, 0.3333, 0.3769], ["H", 0.3333, 1.0, 0.3543], ["H", 0.1667, 0.1667, 0.3543], ["H", 0.3333, 0.5, 0.3543], ["H", 0.5, 0.8333, 0.3543], ["H", 0.6667, 0.6667, 0.3543], ["H", 0.6667, 0.1667, 0.3543], ["H", 0.8333, 0.5, 0.3543], ["H", 0.0, 0.8333, 0.3543], ["H", 1.0, 0.3333, 0.3543], ["Ga", 0.9979, 0.4982, 0.0001], ["Ga", 0.168, 0.8348, 0.0019], ["Ga", 0.003, 0.9986, 0.0008], ["Ga", 0.164, 0.3278, 0.9989], ["Ga", 0.3327, 0.6646, 0.0006], ["Ga", 0.3329, 0.1649, 0.9988], ["Ga", 0.5034, 0.4987, 0.0011], ["Ga", 0.6636, 0.8302, 0.9994], ["Ga", 0.5007, 0.9989, 0.0004], ["Ga", 0.6675, 0.3335, 0.9994], ["Ga", 0.836, 0.6682, 0.002], ["Ga", 0.8312, 0.1645, 0.9989], ["N", 0.1652, 0.6641, 0.0145], ["N", 0.3358, 0.0015, 0.0147], ["N", 0.1685, 0.1663, 0.0145], ["N", 0.3324, 0.4963, 0.013], ["N", 0.4992, 0.8303, 0.0149], ["N", 0.5, 0.33, 0.0144], ["N", 0.6682, 0.6676, 0.0145], ["N", 0.8334, 0.9985, 0.013], ["N", 0.6681, 0.1672, 0.0137], ["N", 0.8322, 0.4985, 0.0145], ["N", 0.002, 0.8345, 0.0157], ["N", 0.9981, 0.3312, 0.0132], ["Ga", 0.1664, 0.6663, 0.0576], ["Ga", 0.3341, 0.001, 0.0575], ["Ga", 0.1676, 0.167, 0.0573], ["Ga", 0.3328, 0.4992, 0.0569], ["Ga", 0.5, 0.833, 0.0576], ["Ga", 0.4999, 0.3322, 0.0573], ["Ga", 0.6669, 0.6673, 0.0576], ["Ga", 0.8333, 0.9998, 0.0569], ["Ga", 0.667, 0.167, 0.0571], ["Ga", 0.8329, 0.4993, 0.0575], ["Ga", 0.0005, 0.834, 0.0582], ["Ga", 0.9997, 0.3329, 0.0569], ["N", 0.0, 0.5, 0.0716], ["N", 0.1667, 0.8333, 0.0716], ["N", 0.0, 0.0, 0.0716], ["N", 0.1667, 0.3333, 0.0716], ["N", 0.3333, 0.6667, 0.0716], ["N", 0.3333, 0.1667, 0.0716], ["N", 0.5, 0.5, 0.0716], ["N", 0.6667, 0.8333, 0.0716], ["N", 0.5, 0.0, 0.0716], ["N", 0.6667, 0.3333, 0.0716], ["N", 0.8333, 0.6667, 0.0716], ["N", 0.8333, 0.1667, 0.0716], ["Ga", 0.0, 0.5, 0.115], ["Ga", 0.1667, 0.8333, 0.115], ["Ga", 0.0, 0.0, 0.115], ["Ga", 0.1667, 0.3333, 0.115], ["Ga", 0.3333, 0.6667, 0.115], ["Ga", 0.3333, 0.1667, 0.115], ["Ga", 0.5, 0.5, 0.115], ["Ga", 0.6667, 0.8333, 0.115], ["Ga", 0.5, 0.0, 0.115], ["Ga", 0.6667, 0.3333, 0.115], ["Ga", 0.8333, 0.6667, 0.115], ["Ga", 0.8333, 0.1667, 0.115], ["N", 0.1667, 0.6667, 0.1291], ["N", 0.3333, 1.0, 0.1291], ["N", 0.1667, 0.1667, 0.1291], ["N", 0.3333, 0.5, 0.1291], ["N", 0.5, 0.8333, 0.1291], ["N", 0.5, 0.3333, 0.1291], ["N", 0.6667, 0.6667, 0.1291], ["N", 0.8333, 1.0, 0.1291], ["N", 0.6667, 0.1667, 0.1291], ["N", 0.8333, 0.5, 0.1291], ["N", 0.0, 0.8333, 0.1291], ["N", 1.0, 0.3333, 0.1291], ["Ga", 0.1667, 0.6667, 0.1724], ["Ga", 0.3333, 1.0, 0.1724], ["Ga", 0.1667, 0.1667, 0.1724], ["Ga", 0.3333, 0.5, 0.1724], ["Ga", 0.5, 0.8333, 0.1724], ["Ga", 0.5, 0.3333, 0.1724], ["Ga", 0.6667, 0.6667, 0.1724], ["Ga", 0.8333, 1.0, 0.1724], ["Ga", 0.6667, 0.1667, 0.1724], ["Ga", 0.8333, 0.5, 0.1724], ["Ga", 0.0, 0.8333, 0.1724], ["Ga", 1.0, 0.3333, 0.1724], ["N", 0.0, 0.5, 0.1866], ["N", 0.1667, 0.8333, 0.1866], ["N", 0.0, 0.0, 0.1866], ["N", 0.1667, 0.3333, 0.1866], ["N", 0.3333, 0.6667, 0.1866], ["N", 0.3333, 0.1667, 0.1866], ["N", 0.5, 0.5, 0.1866], ["N", 0.6667, 0.8333, 0.1866], ["N", 0.5, 0.0, 0.1866], ["N", 0.6667, 0.3333, 0.1866], ["N", 0.8333, 0.6667, 0.1866], ["N", 0.8333, 0.1667, 0.1866], ["Ga", 0.0, 0.5, 0.2299], ["Ga", 0.1667, 0.8333, 0.2299], ["Ga", 0.0, 0.0, 0.2299], ["Ga", 0.1667, 0.3333, 0.2299], ["Ga", 0.3333, 0.6667, 0.2299], ["Ga", 0.3333, 0.1667, 0.2299], ["Ga", 0.5, 0.5, 0.2299], ["Ga", 0.6667, 0.8333, 0.2299], ["Ga", 0.5, 0.0, 0.2299], ["Ga", 0.6667, 0.3333, 0.2299], ["Ga", 0.8333, 0.6667, 0.2299], ["Ga", 0.8333, 0.1667, 0.2299], ["N", 0.1667, 0.6667, 0.2441], ["N", 0.3333, 1.0, 0.2441], ["N", 0.1667, 0.1667, 0.2441], ["N", 0.3333, 0.5, 0.2441], ["N", 0.5, 0.8333, 0.2441], ["N", 0.5, 0.3333, 0.2441], ["N", 0.6667, 0.6667, 0.2441], ["N", 0.8333, 1.0, 0.2441], ["N", 0.6667, 0.1667, 0.2441], ["N", 0.8333, 0.5, 0.2441], ["N", 0.0, 0.8333, 0.2441], ["N", 1.0, 0.3333, 0.2441], ["H", 0.3333, 1.0, 0.2667], ["H", 0.1667, 0.1667, 0.2667], ["H", 0.3333, 0.5, 0.2667], ["H", 0.5, 0.8333, 0.2667], ["H", 0.6667, 0.6667, 0.2667], ["H", 0.6667, 0.1667, 0.2667], ["H", 0.8333, 0.5, 0.2667], ["H", 0.0, 0.8333, 0.2667], ["H", 1.0, 0.3333, 0.2667], ["Ta", 0.2069, 0.7515, 0.8037], ["O", 0.1856, 0.8688, 0.6671], ["O", 0.9446, 0.4579, 0.8636], ["N", 0.3603, 0.1772, 0.6636], ["O", 0.1634, 0.6713, 0.9152], ["La", 0.9688, 0.2019, 0.703], ["O", 0.7294, 0.8542, 0.7995], ["O", 0.9829, 0.5075, 0.9589], ["O", 0.8576, 0.5686, 0.9105], ["Ta", 0.3096, 0.4139, 0.6863], ["O", 0.83, 0.9835, 0.919], ["O", 0.7307, 0.9382, 0.7146], ["O", 0.8353, 0.1799, 0.7495], ["O", 0.6885, 0.7672, 0.8793], ["Ta", 0.3023, 0.186, 0.8188], ["O", 0.1343, 0.3032, 0.9585], ["O", 0.1517, 0.3319, 0.6591], ["O", 0.0319, 0.0131, 0.96], ["O", 0.0834, 0.8372, 0.7868], ["O", 0.3324, 0.1174, 0.7822], ["N", 0.2278, 0.5906, 0.8138], ["O", 0.4148, 0.8872, 0.7289], ["N", 0.6884, 0.3395, 0.6594], ["Ta", 0.8299, 0.4837, 0.6851], ["O", 0.3819, 0.365, 0.8457], ["O", 0.6605, 0.3359, 0.9578], ["O", 0.8671, 0.6886, 0.9619], ["O", 0.2197, 0.824, 0.8419], ["Ta", 0.0165, 0.1725, 0.8223], ["La", 0.1881, 0.7131, 0.7042], ["Ta", 0.9469, 0.6367, 0.7623], ["Ta", 0.496, 0.3257, 0.9389], ["O", 0.528, 0.4925, 0.9609], ["Ta", 0.5223, 0.365, 0.8722], ["O", 0.3723, 0.8946, 0.7859], ["Ta", 0.026, 0.4443, 0.8281], ["O", 0.3122, 0.9683, 0.9114], ["O", 0.4618, 0.4762, 0.7149], ["La", 0.3688, 0.3162, 0.7514], ["N", 0.8686, 0.0501, 0.8461], ["La", 0.451, 0.9834, 0.8675], ["N", 0.8196, 0.1208, 0.6617], ["La", 0.6434, 0.9526, 0.7613], ["O", 0.3491, 0.5921, 0.8723], ["O", 0.6703, 0.3792, 0.7142], ["La", 0.7028, 0.6873, 0.9238], ["O", 0.4384, 0.1775, 0.8478], ["La", 0.2459, 0.4889, 0.9168], ["N", 0.8303, 0.7214, 0.7716], ["Ta", 0.0071, 0.6709, 0.9383], ["Ta", 0.6292, 0.6446, 0.7839], ["O", 0.5632, 0.7007, 0.7528], ["N", 0.4644, 0.4318, 0.9063], ["O", 0.4641, 0.5026, 0.6591], ["O", 0.9263, 0.2818, 0.8065], ["La", 0.8133, 0.3324, 0.9134], ["Ta", 0.5379, 0.1934, 0.6828], ["O", 0.5669, 0.9027, 0.8412], ["Ta", 0.3275, 0.5123, 0.8363], ["O", 0.8187, 0.1455, 0.9569], ["O", 0.8311, 0.4427, 0.7667], ["La", 0.9537, 0.6811, 0.8628], ["Ta", 0.7453, 0.2807, 0.7413], ["O", 0.0258, 0.8338, 0.9116], ["O", 0.138, 0.6774, 0.7584], ["O", 0.6705, 0.096, 0.9015], ["O", 0.6945, 0.4993, 0.8613], ["O", 0.3186, 0.6664, 0.9594], ["N", 0.3347, 0.168, 0.9558], ["Ta", 0.6551, 0.9864, 0.6797], ["O", 0.5658, 0.4579, 0.7792], ["N", 0.6111, 0.8099, 0.6618], ["O", 0.996, 0.6013, 0.8108], ["N", 0.1743, 0.8436, 0.9598], ["O", 0.8979, 0.3759, 0.7097], ["O", 0.9321, 0.6345, 0.7198], ["O", 0.9702, 0.0616, 0.7836], ["O", 0.1938, 0.9383, 0.7257], ["Ta", 0.367, 0.0025, 0.7497], ["O", 0.9971, 0.5363, 0.6623], ["Ta", 0.2053, 0.0608, 0.6895], ["O", 0.6517, 0.8213, 0.9583], ["N", 0.5038, 0.9753, 0.9592], ["Ta", 0.6529, 0.9765, 0.9329], ["O", 0.2563, 0.3101, 0.7977], ["O", 0.4784, 0.8372, 0.9112], ["N", 0.2024, 0.2252, 0.7088], ["O", 0.257, 0.5389, 0.6996], ["La", 0.6511, 0.6846, 0.6982], ["Ta", 0.7137, 0.8662, 0.8442], ["O", 0.8648, 0.7936, 0.8342], ["O", 0.4129, 0.1532, 0.7193], ["N", 0.5098, 0.0268, 0.6619], ["Ta", 0.1765, 0.0011, 0.9319], ["O", 0.0103, 0.2966, 0.9096], ["O", 0.1332, 0.1257, 0.91], ["N", 0.1277, 0.3536, 0.8448], ["O", 0.0461, 0.0196, 0.666], ["N", 0.1188, 0.0563, 0.8281], ["O", 0.5727, 0.1388, 0.7608], ["Ta", 0.9476, 0.8905, 0.7984], ["O", 0.5601, 0.2615, 0.9032], ["Ta", 0.9962, 0.1463, 0.9321], ["Ta", 0.3376, 0.8307, 0.9385], ["O", 0.5186, 0.6261, 0.8197], ["O", 0.8025, 0.632, 0.6655], ["O", 0.6483, 0.1344, 0.7083]]}, "definitions": "The barrier for holes is the channel's valence edge less the insulator's, and that for electrons is the insulator's conduction edge less the channel's. By our own rule, the glass's valence edge passes over one filled level for every 20 anions, which in oxides usually puts it 0.2 to 0.7 eV under the highest, and with nitrogen can put it further. Its conduction edge passes over up to as many empty levels that are spread over fewer than ten atoms.", "run_times": ["r²SCAN and HSE06 on the channel's crystal (4 atoms): 11 s on 16 vCPUs (Intel Xeon).", "melt, quench and vibrations of the glass with PET-MAD, 6 runs (99 atoms): 1,516 to 1,708 s each on 4 vCPUs (AMD EPYC).", "r²SCAN relaxation of the glass in the DFT code, 6 runs (99 atoms): 224 to 492 s each on 16 vCPUs (AMD EPYC, Intel Xeon).", "levels of the glass in the DFT code, once with HSE06 and twice with dielectric-dependent PBE0, 6 runs (99 atoms): 242 to 679 s each on 16 vCPUs (AMD EPYC, Intel Xeon).", "melt and quench of the insulator on the channel with PET-MAD, 10 runs (275 atoms): 923 to 1,655 s each on 16 vCPUs (AMD EPYC, Intel Xeon).", "r²SCAN relaxation of the stack in the DFT code, 10 runs (365 atoms): 432 to 1,088 s each on 16 vCPUs (Intel Xeon)."]}